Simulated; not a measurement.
{"subject": "Diffusion of one C adatom on bare wurtzite ZnO(10-10)", "series": ["Adatoms on bare wurtzite ZnO(10-10), in which the adatom changes", "C adatoms on bare faces of compounds and semiconductors, in which the substrate changes"], "substrate": "The cell has Zn₆₄O₆₄ and one adatom, in 12.90 × 10.39 Å at 90°, and is 24.8 Å high. The slab was cut from the bulk crystal, with 4 bilayers, of which the lowest 2 are held. Its back is bare. Its lattice constants are r²SCAN+rVV10's. The clean slab was relaxed in each semilocal method, also from one random shake, which found nothing lower by over 0.02 eV.", "method": {"r²SCAN+rVV10": "Plane-wave PAW in the DFT code, with a cutoff of 570 eV (the middle of a smooth one), 2 × 2 k-points shifted off Γ, Gaussian smearing of 0.01 eV extrapolated to zero, and a dipole correction. Spin is collinear, with a free moment. Each site and saddle is converged to 0.03 eV/Å on DFT's own forces, and each saddle's DFT curvature along its path is negative or nearly zero, unless a doubt says otherwise. Forces had an SCF tolerance of 1e-6 eV an atom, which is looser than the default. Each energy had the default, and the program's search for lower electronic states.", "rev-vdW-DF2": "Converged in the same way in the same cell, with a cutoff of 510 eV. r²SCAN+rVV10's points didn't give its barriers, so it had a search of its own, from those paths.", "PBEsol": "Converged in the same way in the same cell, with a cutoff of 510 eV. r²SCAN+rVV10's points didn't give its barriers, so it had a search of its own, from those paths.", "HSE06+D3(BJ)": "Single points on r²SCAN+rVV10's structures, at 510 eV, with the search for lower electronic states. D3 has its published weights, under which its coefficients can jump along a path, so the barriers are HSE06's without it. Only each route's highest saddle was repeated.", "search": "The learned potential PET-MAD-S v1.6.0 and then PET-OMat-S v1.0.0, corrected to this case's 197 r²SCAN+rVV10 points, proposed the structures. From 18 unlike places it found 2 sites and traced 4 paths between sites. Exchange with the surface's atoms isn't covered. Every energy here is DFT's, but which sites a saddle joins, and the stability of each point in other directions, rest on that corrected potential. Further rounds let routes stop at minima beneath the surface that lie above the lowest site, but DFT converged no lower route, so the sites and routes are the earlier rounds'.", "left_out": "The energies have no zero-point or thermal part, and no spin–orbit coupling. The cell is neutral, and the surface has no defects but those named."}, "known_errors": ["Against 87 measured barriers on flat faces, mostly of metals, r²SCAN+rVV10's median error is 26% (0.08 eV), more often too high than too low, which misses our mark of 20%. Between cases that share an adatom or a substrate and differ by over 0.1 eV, it has the right order in 169 of 186 pairs, with a mean error of 47% of the mean difference. The measurements have errors too, and those of different laboratories sometimes differ severalfold. Only 9 of them aren't on metals (Ge(001), Si(001), TiO2(110), graphene), and there the median error is 31% (0.09 eV), or 26% in PBEsol.", "Against 26 measured adsorption energies of metal atoms, nearly all on metals, r²SCAN+rVV10's median error is 26% (0.53 eV; always guessing the measured median gives 15%), and it binds too strongly in 21. That misses our mark of 10%.", "A harder search from other starts, begun on another potential, was made for 19 random cases of this sort (4 slower ones, on the less symmetric faces above all, had not ended, and may do worse). It changed 1 of 18 barriers by over 0.03 eV (+0.12 eV), and 3 more had a value in only one of the searches. Rearranged structures are only met by chance, and it met one over 0.1 eV below the usual search's lowest in 4 of those cases. In one its lowest site was 0.1 eV (3%) lower.", "Thicker or wider slabs of this sort weren't tried with an adatom."], "meanings": "An adsorption energy is from the clean slab and the free atom, and is negative where the atom binds. A barrier for hopping is the highest saddle on the lowest route that was found from the adatom's lowest site to a copy of it, less that site's energy. A structure counts as rearranged, and not as a site, if an atom of the slab has left its place, or if the adatom lies over 2 Å below where it would touch the slab from above (by covalent radii).", "doubts": ["Some of these results are doubtful; see the notes after them."], "energies_eV": {"adsorption energy": {"rev-vdW-DF2": -4.176, "PBEsol": -4.717}, "adsorption energy in the rearranged structure": {"r²SCAN+rVV10": -5.701}}, "not_found": ["r²SCAN+rVV10 has no barrier for hopping in the easiest direction, as it didn't converge on a saddle at the top of the path.", "rev-vdW-DF2 has no barrier for hopping in the easiest direction, as the paths that were tried lead down into a rearranged structure.", "PBEsol has no barrier for hopping in the easiest direction, as the paths that were tried lead down into a rearranged structure.", "r²SCAN+rVV10 has no barrier for hopping in any other direction, as the paths that were tried lead down into a rearranged structure."], "agreement_between_methods": ["The adsorption energy spans 1.452 eV among these 4 methods, or 37% of their mean size.", "They agree on the sign of each energy that more than one of them gives."], "sites_and_saddles_in_r²SCAN+rVV10": {"lowest site": {"nearest_neighbours_A": "1 O at 1.28, 1 O at 1.31, 1 Zn at 1.95", "height_over_the_clean_slab's_outermost_atom_A": -0.14, "most_displaced_atom_of_the_slab": "Zn, by 1.04 Å, with its neighbours 1 O at 1.97, 1 O at 2.01, 1 O at 2.13, 1 Zn at 2.76, 1 Zn at 2.83 Å", "adatom's_Bader_charge_e": 1.28, "adatom's_Hirshfeld_moment_muB": 0.0, "highest_filled_and_lowest_empty_level_at_the_sampled_k_points_from_the_vacuum_eV": {"r²SCAN+rVV10": [-4.1, -3.83], "HSE06+D3(BJ)": [-3.8, -3.45]}, "atoms_around_the_adatom_A": "C 0.00 0.00 0.00; O 0.50 -1.17 0.03; O -1.13 0.09 -0.64; Zn 1.06 1.62 0.21; Zn -1.05 -2.19 -0.80; O 2.50 0.65 -0.77; Zn -2.58 1.33 -0.13; Zn 2.49 -1.32 -0.73; Zn -0.86 1.08 -2.88; O -2.54 -2.41 0.30; O 0.86 3.45 0.14; O -0.85 -2.26 -2.69; O 0.78 0.40 -3.57; Zn 2.41 1.09 -2.71; Zn -0.86 3.69 -0.79; O -2.43 3.13 0.15; Zn 0.77 -1.58 -3.56; O 2.35 -2.10 -2.54; O -0.84 2.98 -2.63; O -4.04 0.35 -0.78"}, "other site 1": {"nearest_neighbours_A": "1 O at 1.29, 2 Zn at 1.96", "height_over_the_clean_slab's_outermost_atom_A": 0.03, "most_displaced_atom_of_the_slab": "Zn, by 0.60 Å", "adatom's_Bader_charge_e": 0.29, "adatom's_Hirshfeld_moment_muB": 0.0, "highest_filled_and_lowest_empty_level_at_the_sampled_k_points_from_the_vacuum_eV": {"r²SCAN+rVV10": [-4.9, -4.11]}, "atoms_around_the_adatom_A": "C 0.00 0.00 0.00; O 0.00 -0.44 -1.21; Zn 1.80 0.74 0.20; Zn -1.80 0.74 0.20; Zn 0.00 -2.47 -0.87; Zn 0.00 0.51 -3.03; Zn 0.00 2.98 -0.82; O 1.68 2.59 -0.02; O -1.68 2.60 -0.02; O -3.20 -0.12 -0.88; O 3.20 -0.12 -0.88; O 1.63 -2.90 -0.03; O -1.63 -2.90 -0.03; O 0.00 2.42 -2.78; Zn -3.18 -2.09 -0.80; Zn 3.18 -2.09 -0.80; O 0.00 -2.83 -2.83; O 1.63 -0.18 -3.79; O -1.63 -0.18 -3.79"}, "rearranged structure": {"nearest_neighbours_A": "1 O at 1.12", "height_over_the_clean_slab's_outermost_atom_A": 1.68, "most_displaced_atom_of_the_slab": "O, by 4.41 Å, with its neighbours 1 C at 1.12 Å", "adatom's_Bader_charge_e": 1.18, "adatom's_Hirshfeld_moment_muB": 0.0, "highest_filled_and_lowest_empty_level_at_the_sampled_k_points_from_the_vacuum_eV": {"r²SCAN+rVV10": [-5.54, -3.69]}, "atoms_around_the_adatom_A": "C 0.00 0.00 0.00; O -0.03 -0.52 0.99; Zn 0.01 1.17 -1.77; O -0.07 -1.98 -1.73; O -1.61 0.44 -2.64; O 1.64 0.52 -2.64; Zn 1.63 -1.44 -2.53; Zn -1.80 -1.51 -2.53; O 0.01 3.04 -1.72; Zn -3.18 1.37 -2.06; Zn 3.26 1.35 -2.06"}}, "in_the_other_searches": {"rev-vdW-DF2": {"lowest site": {"nearest_neighbours_A": "2 O at 1.29, 1 Zn at 1.97", "size_of_the_adatom's_moment_muB": 0.0}}, "PBEsol": {"lowest site": {"nearest_neighbours_A": "2 O at 1.29, 1 Zn at 1.95", "size_of_the_adatom's_moment_muB": 0.0}}}, "clean_surface": {"band_edges_on_a_Γ_centred_2x2_mesh_from_the_vacuum_eV": {"r²SCAN+rVV10": [-5.91, -4.65], "HSE06+D3(BJ)": [-6.7, -4.17]}, "the_same_at_the_k_points_of_the_adatom's_runs,_which_can_miss_the_edges": {"r²SCAN+rVV10": [-6.07, -4.2], "HSE06+D3(BJ)": [-6.86, -3.74]}}, "free_atom": {"moment_muB": {"r²SCAN+rVV10": 2.0, "rev-vdW-DF2": 2.0, "PBEsol": 2.0, "HSE06+D3(BJ)": 2.0}}, "notes_on_the_results": {"doubts": ["r²SCAN+rVV10 converged on a lower minimum than the one given, which the search's last paths don't include, so it may have missed a lower site.", "The search met a structure in which the atom has gone beneath the surface, or displaced or reacted with its atoms, and which is 2.28 eV lower in r²SCAN+rVV10, 1.83 eV lower in rev-vdW-DF2 and 1.54 eV lower in PBEsol. So any barriers are those of a metastable adatom, and the barrier to that structure, which wasn't calculated, may be lower.", "In r²SCAN+rVV10 a path between sites that is lower than the hop leads down into a rearranged structure, on the corrected potential. It wasn't counted as a hop, so the atom may well sink or react before it hops, and no rates are given.", "For the lowest site, the program warned in HSE06+D3(BJ) that the gap may close between the k-points."]}, "run_times": ["r²SCAN+rVV10 relaxation of a clean slab (128 atoms): 177 s on 16 vCPUs (AMD EPYC).", "search for sites and paths on the learned potential PET-MAD-S v1.6.0 (129 atoms): 1,037 s on 16 vCPUs (AMD EPYC).", "r²SCAN+rVV10 single points that steer the search in the DFT code, 31 runs (129 atoms): 15 to 50 s each on one H100.", "search for sites and paths on the learned potential PET-OMat-S v1.0.0, corrected to the DFT points so far, 23 runs (129 atoms): 138 to 10,172 s each on 16 vCPUs (AMD EPYC, Intel Xeon).", "r²SCAN+rVV10 points that settle a minimum, and its search for lower states, in the DFT code, 11 runs (129 atoms): 41 to 161 s each on one H100.", "r²SCAN+rVV10 points that settle a saddle, and its search for lower states, in the DFT code, 21 runs (129 atoms): 34 to 132 s each on one H100.", "r²SCAN+rVV10 single point of a clean slab, with the search for lower states, in the DFT code (128 atoms): 124 s on 16 vCPUs (AMD EPYC).", "r²SCAN+rVV10 states of a free atom in the DFT code (1 atoms): 98 s on 8 vCPUs (Intel Xeon).", "r²SCAN+rVV10 single point of a clean slab, for its band edges, in the DFT code (128 atoms): 7 s on one H200.", "rev-vdW-DF2 relaxation of a clean slab, 2 runs (128 atoms): 33 to 136 s each on 16 vCPUs (AMD EPYC).", "rev-vdW-DF2 single point of a clean slab, with the search for lower states, in the DFT code (128 atoms): 88 s on 16 vCPUs (AMD EPYC).", "rev-vdW-DF2 states of a free atom in the DFT code (1 atoms): 228 s on 8 vCPUs (AMD EPYC 9755).", "rev-vdW-DF2 points that settle a minimum, and its search for lower states, in the DFT code, 5 runs (129 atoms): 47 to 82 s each on one H100.", "rev-vdW-DF2 single points that steer the search in the DFT code, 4 runs (129 atoms): 21 to 25 s each on one H100.", "PBEsol relaxation of a clean slab, 2 runs (128 atoms): 18 to 107 s each on 16 vCPUs (AMD EPYC).", "PBEsol single point of a clean slab, with the search for lower states, in the DFT code (128 atoms): 101 s on 16 vCPUs (AMD EPYC).", "PBEsol states of a free atom in the DFT code (1 atoms): 78 s on 8 vCPUs (Intel Xeon).", "PBEsol points that settle a minimum, and its search for lower states, in the DFT code, 5 runs (129 atoms): 40 to 81 s each on one H100.", "PBEsol single points that steer the search in the DFT code, 4 runs (129 atoms): 13 to 27 s each on one H100.", "search for sites and paths on the learned potential PET-OMAD-S v1.0.0, corrected to the DFT points so far, 4 runs (129 atoms): 258 to 865 s each on 16 vCPUs (AMD EPYC, Intel Xeon).", "PBEsol points that settle a saddle, and its search for lower states, in the DFT code (129 atoms): 83 s on one H100.", "HSE06+D3(BJ) single point of a clean slab, with the search for lower states, in the DFT code (128 atoms): 51 s on one H200.", "HSE06+D3(BJ) states of a free atom in the DFT code (1 atoms): 157 s on 8 vCPUs (AMD EPYC 9755).", "HSE06+D3(BJ) single point of a clean slab, for its band edges, in the DFT code (128 atoms): 11 s on one H200.", "HSE06+D3(BJ) single points, with the search for lower states, in the DFT code (129 atoms): 67 s on one H100."]}